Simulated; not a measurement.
{"formula": "NaCu3F6", "space_group": "Cmmm", "property": "relaxed structure and formation energy", "method": {"name": "r²SCAN+U (U = 3 eV on Cu)", "program": "dft", "known_error": "On oxides, oxysalts and halides of mono- and divalent Cu in our tests, each left out of the fit of its elements' energies, it missed measured formation enthalpies by 0.02 eV per atom on average. Its competing phases and elements may have used any of our builds. Put on one zero, their energies agreed within 0.13 meV per atom in nine of ten, but about one magnetic run in fifty ended in another state."}, "notes": ["A learned potential took the relaxation's first steps, and DFT finished it. No distortion of lower symmetry was looked for, except any that an order of spins or orbitals brings, so the crystal may be unstable against one.", "The hull is built from a list of measured and predicted phases of these elements, in the same method. Most of those were relaxed by a learned potential and then loosely by DFT, which in a few left the potential's cell as it was.", "The energies of the metals with a U, and of O₂, F₂ and Cl₂, each have a shift that is fitted to measured formation enthalpies.", "The states at the Fermi level are averaged over about 0.1 eV.", "A label such as Cu1 counts that element's sites, in the structure's order.", "The formation energy is relative to bcc Na, Cu's fitted energy and F₂'s fitted energy.", "Our list of phases has no other structure of this formula, so none was compared.", "r²SCAN+U can choose the wrong magnetic order, or give one to a crystal that really has none."], "caution": "Some of these results are doubtful; see the notes after them.", "values": {"formation_energy_eV_per_atom": -1.944, "energy_above_hull_meV_per_atom": 76, "band_gap_eV": 0.0, "states_at_fermi_level_per_eV_per_atom": 0.44, "unenhanced_sommerfeld_coefficient_mJ_per_K2_per_mol_of_atoms": 1.05, "density_g_per_cm3": 4.42, "volume_Å3_per_atom": 12.32, "magnetic_order": "ferromagnetic", "kind_of_order_is_decided_in_this_method": true, "net_moment_μB_per_formula_unit": 2.0, "dimensions_of_bonding": 3, "is_polar": false, "nearest_neighbours_Å": {"Cu–F": 1.9, "Na–F": 2.42}, "neighbours": {"Na": "8 F (4 at 2.42 and 4 at 2.53 Å)", "Cu1": "4 F at 1.90 Å [CuF₄ square]", "Cu2": "6 F (2 at 1.97 and 4 at 2.15 Å) [CuF₆ octahedron, angles 78 to 102°]", "F1": "2 Cu at 1.97 Å (128° apart) and 2 Na at 2.42 Å", "F2": "3 Cu (1 at 1.90 and 2 at 2.15 Å) and 1 Na at 2.53 Å"}, "shortest_distances_of_other_pairs_Å": {"Na–Na": 3.34, "Cu–Cu": 3.34, "Na–Cu": 3.53}, "lowest_mixture_of_other_formulas": [{"formula": "NaCuF3", "space_group": "P-1", "share_of_atoms": 0.5, "formation_energy_eV_per_atom": -2.349, "structure_is_from": "the Materials Project"}, {"formula": "CuF2", "space_group": "P2_1/c", "share_of_atoms": 0.45, "formation_energy_eV_per_atom": -1.878, "structure_is_from": "the Materials Project"}, {"formula": "Cu", "share_of_atoms": 0.05}], "energy_above_that_mixture_meV_per_atom": 76}, "structure": {"cell": {"a": 7.068, "b": 10.448, "c": 3.335}, "sites": [["Na", "2a", 0, 0, 0], ["Cu", "2b", 0.5, 0, 0], ["Cu", "4f", 0.25, 0.25, 0.5], ["F", "4j", 0, 0.1674, 0.5], ["F", "8p", 0.1939, 0.3741, 0]], "relaxed_in": "r²SCAN+U (U = 3 eV on Cu)", "before_relaxation": {"source": "a calculated one from the Alexandria database", "space_group": "Cmmm", "cell": {"a": 7.223, "b": 10.536, "c": 3.345}, "sites": [["Na", "2a", 0, 0, 0], ["Cu", "2b", 0.5, 0, 0], ["Cu", "4f", 0.25, 0.25, 0.5], ["F", "4j", 0, 0.1655, 0.5], ["F", "8p", 0.1928, 0.3726, 0]]}}, "notes_on_the_results": {"notes": ["Through its 8 F, Na shares edges with 2 Na and 10 Cu. Through its 4 F, Cu1 shares edges with 2 Na, and corners with 8 Cu (Cu–F–Cu 123°). Through its 6 F, Cu2 shares edges with 4 Na and 2 Cu, and corners with 6 Cu (Cu–F–Cu 123 to 128°).", "The relaxed crystal is itself among the listed phases, one from Alexandria.", "The lowest calculated mixture of competing phases rests on the fitted energy of Cu, with which that metal's compounds are usually off by 0.1 eV for each of its atoms, and seldom by over 0.3. Alloys and other metal-rich compounds of Cu are left out in r²SCAN+U, and one of them might lower the mixture.", "Occupations of the d shells' natural orbitals, out of 1 for each spin, with U = 3 eV on Cu: Cu1, majority 1.00 × 3, 0.99, 0.97 and minority 1.00 × 3, 0.97, 0.44; Cu2, majority 1.00 × 4, 0.99 and minority 1.00 × 3, 0.99, 0.48.", "The electrons with a U may settle in several states, and this is the lowest that a search found in this cell.", "The crystal comes out as a metal with its U, which suits insulators: a U favours moments, and an order of charges or orbitals that would open a gap can be missed."]}, "run_times": {"relaxation_and_ground_state": ["The learned potential PET-MAD, first guess at the structure, which DFT may not use (10 atoms): 13 s on 4 vCPUs (AMD EPYC).", "r²SCAN+U single point, 10 runs (10 atoms): from 4 s (240 k-points, light settings) to 21 s (240 k-points, spin-polarised, light settings) on 4 vCPUs, summing to 94 s.", "r²SCAN+U single point, 10 runs (spin-polarised): from 11 s (20 atoms, 128 k-points, light settings) to 1.7 min (40 atoms, 192 k-points) on 16 vCPUs (Intel Xeon), summing to 4.9 min.", "r²SCAN+U search for the lowest filling of the orbitals, 2 runs (10 atoms, 24 k-points, spin-polarised, light settings): 5 to 17 s each on 4 vCPUs (AMD EPYC).", "r²SCAN+U relaxation, 2 runs (spin-polarised): 16 s (10 atoms, 324 k-points, 6 steps) and 38 s (20 atoms, 162 k-points, 5 steps) on 16 vCPUs (Intel Xeon).", "r²SCAN+U single point with band energies, 2 runs (10 atoms, 768 k-points, spin-polarised): 9 s (bands at 15 k-points) and 41 s (bands at 328 k-points) on 16 vCPUs.", "Together these used 1.9 vCPU-hours."]}}